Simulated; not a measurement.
{"formula": "Sc5Ni6Al", "space_group": "Immm", "property": "optical response and colour of a metal", "method": {"name": "r²SCAN", "program": "dft", "known_error": "In our tests on 21 metals, its reflectance near 633 nm missed the measured one by 4 percentage points in the median, but by 19 to 28 in copper, TiN and AuAl₂, and in an earlier test by 38 in VN."}, "notes": ["The spectrum is that of independent particles, without local fields or spin–orbit coupling. The free electrons' damping isn't calculated, but taken as 0.1 eV. The transitions between bands are smeared by 0.1 eV, and their lifetimes, which would smooth peaks and dips, are left out.", "A reflectance is a flat surface's at normal incidence, and the colour is that of its mirror reflection in daylight. They and ε are means over polarisations. The film is free-standing and has that mean ε, and the sunlight is AM1.5G. The sphere is far smaller than the wavelength, and a value for a range is a mean over photon energy. The dip is the lowest clear local minimum from 390 to 750 nm, and its place is only rough.", "The lowest plasmon is taken as the first energy at which ε₁ rises through zero with an ε₂ under 2, or under 5 if that zero is sharp. The strongest peak of energy loss can lie far higher. Over 8 eV ε₁ often grazes zero, so the plasmon can be many eV wide, and another zero could have counted. Its energy hasn't been tested against measurement."], "structure": {"cell": {"a": 4.381, "b": 6.196, "c": 13.185}, "sites": [["Sc", "2a", 0, 0, 0], ["Sc", "4i", 0, 0, 0.3379], ["Sc", "4j", 0.5, 0, 0.1686], ["Ni", "4h", 0, 0.2454, 0.5], ["Ni", "8l", 0, 0.2555, 0.1616], ["Al", "2d", 0.5, 0, 0.5]], "relaxed_in": "r²SCAN", "starting_structure": "a calculated one from the Alexandria database"}, "values": {"unscreened_plasma_energy_of_free_electrons_eV": 4.71, "least_unscreened_plasma_energy_over_polarisations_eV": 4.15, "polarisation_of_plasmon_and_onset": "along b", "lowest_plasmon_eV": 13.65, "interband_onset_eV": null, "reflectance_percent": {"450 nm": 38, "550 nm": 35, "633 nm": 40, "650 nm": 42}, "permittivity_at_633_nm": {"ε1": -0.76, "ε2": 7.7}, "dip_in_reflectance": {"wavelength_nm": 520, "reflectance_percent": 35}, "interband_ε2": {"0.5 eV": 89, "0.75 eV": 29, "1 eV": 13, "1.25 eV": 8.5, "1.5 eV": 7.2, "2 eV": 7.4, "3 eV": 13, "5 eV": 12}, "plasmonic_quality_−ε1/ε2_at_633_nm": 0.1, "colour_CIELAB": {"L*": 66, "a*": 5, "b*": -3, "C*": 6}, "sunlight_absorbed_by_an_opaque_piece_percent": 40, "daylight_through_a_10_nm_film_percent": 46, "width_of_hyperbolic_range_eV": 0.0, "absorption_of_a_small_sphere_in_water_um2_per_um3": {"400 to 700 nm": 19, "700 to 1350 nm": 9.1}, "mean_interband_ε2_from_800_to_2500_nm": 22}, "ground_state": {"method": "r²SCAN", "program": "dft", "energy_above_hull_meV_per_atom": 45, "magnetic_order": "none"}, "notes_on_the_results": {"notes": ["The free electrons' plasma energy is 4.71 eV (4.4 along a, 5.4 along b and 4.1 along c). The plasmon is given for light polarised along b, where the crystal conducts best. That polarisation's ε₁ first rises through zero at 2.07 eV, but with an ε₂ of 7.6 that is too damped to count as a plasmon. The lowest zero that is sharp, or has little loss, is the plasmon at 13.65 eV.", "Up to 8 eV, the mean ε₂ of the transitions between bands has a local peak of 13 at 3.1 eV. For light polarised along b, the ε₂ of the transitions between bands is already over 1 at 0.3 eV, the lowest energy that is looked at, so no onset is given. A clear window, in which it stays under 1 just above the plasmon, is looked for only where the plasmon lies under 5 eV.", "At 633 nm, depending on the polarisation, it reflects 38% along a, 42% along b and 41% along c, a contrast of 4 points.", "Between 0.5 and 5 eV, a small sphere of it in water absorbs with its most prominent peak at 1.81 eV, where its cross-section for each volume is 25 μm² per μm³ and ε is −2.3 + 7.1i for the polarisation that absorbs most. By 5 eV that cross-section has risen further, to 44. The sphere's plasmon needs ε₁ near −3.5 and a small ε₂.", "From 3.90 eV to 4.41 eV, ε₁ is negative for one polarisation and positive for another, and that is the widest of several such stretches. But to count as hyperbolic it has to be larger in size than ε₂ in both, and no such range is 0.05 eV wide. Within that stretch it comes nearest at 4.08 eV, where ε is 0.96 + 12i along a, −0.61 + 11i along b and 0.83 + 12i along c."]}, "run_times": {"this_property": ["r²SCAN single point with independent-particle optics (12 atoms, 320 k-points, 160-point k-mesh for the optics, 196 bands, k·p interpolation between the k-points): 2.7 min on 4 vCPUs (AMD EPYC)."]}}